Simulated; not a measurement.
{"material": "amorphous La₂Ti₂O₇ on GaN", "family": "amorphous insulators on GaN and silicon carbide", "design": {"channel": "GaN", "host": "Ti", "guest": "La", "share": 0.5, "nitrogen": 0}, "what": "one periodic stack of amorphous La₂Ti₂O₇ and GaN(0001), with two interfaces", "formula": "Ga120La18Ti18H18N120O72", "method": "Quenched from the melt with the learned potential PET-MAD, and partly relaxed in r²SCAN with the channel's inner planes held. The barriers use this stack's line-up, HSE06 edges for the channel, and dielectric-dependent PBE0 edges for the vibrating glass. The channel is two mirrored halves, whose backs are capped with hydrogen and face each other across a gap.", "check_against_measurements": {"summary": "Barriers for holes were compared with 18 photoemission values from three groups, mostly of simple oxides on GaN. A change of insulator within one group's values was 0.63 eV off, against 1.03 eV for predicting no change, but among the metal oxides alone it was hardly better than predicting no change. Barriers for electrons failed the same check (1.6 eV off, no better than no change), and oxynitrides, the interface's own dipole and the other properties are unchecked.", "properties": {"barrier for holes": {"bar": "missed, with an error in a change of 0.63 eV, where 0.5 was allowed and predicting no change gives 1.03", "least_change_taken_as_resolved": "0.65 eV"}}, "failed": {"barrier for electrons": "an error in a change of 1.63 eV, against a bar of 0.50 and 1.60 for predicting no change"}}, "known_limit": "Against 12 measured cases on GaN and SiC, ten of this method's conduction edges were within about 0.8 eV, as often high as low. MgO's was about 3 eV too low, and that of an oxide of Al and Ti 1.5 eV too high. So a change in the barrier for electrons between insulators was no better than predicting none.", "caveats": ["By our own rule, a cell is partly crystallised if its cations' strongest Bragg peak is over half a perfect crystal's. Glassy ones have 0.15 to 0.4 of it, and some lie between.", "The hybrid's gaps of these glasses can miss those of real films by about 2 eV either way. Silica's is 9.9 eV against a measured 8.9 (Afanas'ev and Stesmans, 2000), and MgO's barriers on GaN are 2.3 eV for holes and 0.1 for electrons, against a measured 1.2 and 2.8 (Supardan and colleagues, 2019)."], "against_photoemission": "This very pair wasn't compared. In the check's La₂O₃ on GaN, the barrier for holes is 0.97 eV below one group's measured value. In the check's TiO₂ on GaN, the insulator's conduction edge over the channel's valence edge is 0.53 eV above one group's measured value, and the barrier for holes is 0.34 eV above one group's measured value. This design may miss by another amount.", "quench_ps": 13.8, "partly_crystallised": false, "strongest_bragg_peak_of_the_cations": 0.326, "barriers_ev": {"electrons": 1.206, "holes": 0.729}, "r2scan_gap_at_one_k_point_ev": 2.004, "largest_force_left_ev_angstrom": 0.508, "structure_from_learned_potential": {"lattice_angstrom": [[9.567, 5.524, 0.0], [-9.567, 5.524, 0.0], [0.0, 0.0, 45.654]], "sites_fractional": [["Ga", 0.0023, 0.5013, 0.6143], ["Ga", 0.1704, 0.8396, 0.6136], ["Ga", 0.9999, 0.0034, 0.6169], ["Ga", 0.1724, 0.3387, 0.6151], ["Ga", 0.3348, 0.6733, 0.6162], ["Ga", 0.339, 0.1672, 0.6144], ["Ga", 0.4997, 0.4985, 0.6118], ["Ga", 0.6672, 0.8265, 0.6152], ["Ga", 0.515, 0.0047, 0.6164], ["Ga", 0.6701, 0.3384, 0.6127], ["Ga", 0.8411, 0.6726, 0.613], ["Ga", 0.8402, 0.177, 0.6152], ["N", 0.167, 0.6696, 0.6008], ["N", 0.343, 0.0019, 0.6015], ["N", 0.1708, 0.1694, 0.602], ["N", 0.3352, 0.5062, 0.6006], ["N", 0.505, 0.834, 0.6011], ["N", 0.5013, 0.3323, 0.5991], ["N", 0.67, 0.6642, 0.5999], ["N", 0.8316, 0.0022, 0.6023], ["N", 0.6734, 0.1734, 0.6005], ["N", 0.8384, 0.5041, 0.6001], ["N", 0.0049, 0.8419, 0.5999], ["N", 0.0066, 0.3386, 0.6002], ["Ga", 0.1669, 0.6668, 0.5579], ["Ga", 0.3353, 0.0003, 0.5582], ["Ga", 0.167, 0.1668, 0.5585], ["Ga", 0.3327, 0.5011, 0.5578], ["Ga", 0.5006, 0.8332, 0.5583], ["Ga", 0.4999, 0.3327, 0.5569], ["Ga", 0.6672, 0.6668, 0.5572], ["Ga", 0.833, 0.0002, 0.5587], ["Ga", 0.6674, 0.1669, 0.5578], ["Ga", 0.8343, 0.5006, 0.5573], ["Ga", 0.001, 0.8352, 0.5575], ["Ga", 0.0007, 0.3339, 0.5576], ["N", 0.0, 0.5, 0.5437], ["N", 0.1667, 0.8333, 0.5437], ["N", 0.0, 0.0, 0.5437], ["N", 0.1667, 0.3333, 0.5437], ["N", 0.3333, 0.6667, 0.5437], ["N", 0.3333, 0.1667, 0.5437], ["N", 0.5, 0.5, 0.5437], ["N", 0.6667, 0.8333, 0.5437], ["N", 0.5, 0.0, 0.5437], ["N", 0.6667, 0.3333, 0.5437], ["N", 0.8333, 0.6667, 0.5437], ["N", 0.8333, 0.1667, 0.5437], ["Ga", 0.0, 0.5, 0.5008], ["Ga", 0.1667, 0.8333, 0.5008], ["Ga", 0.0, 0.0, 0.5008], ["Ga", 0.1667, 0.3333, 0.5008], ["Ga", 0.3333, 0.6667, 0.5008], ["Ga", 0.3333, 0.1667, 0.5008], ["Ga", 0.5, 0.5, 0.5008], ["Ga", 0.6667, 0.8333, 0.5008], ["Ga", 0.5, 0.0, 0.5008], ["Ga", 0.6667, 0.3333, 0.5008], ["Ga", 0.8333, 0.6667, 0.5008], ["Ga", 0.8333, 0.1667, 0.5008], ["N", 0.1667, 0.6667, 0.4868], ["N", 0.3333, 1.0, 0.4868], ["N", 0.1667, 0.1667, 0.4868], ["N", 0.3333, 0.5, 0.4868], ["N", 0.5, 0.8333, 0.4868], ["N", 0.5, 0.3333, 0.4868], ["N", 0.6667, 0.6667, 0.4868], ["N", 0.8333, 1.0, 0.4868], ["N", 0.6667, 0.1667, 0.4868], ["N", 0.8333, 0.5, 0.4868], ["N", 0.0, 0.8333, 0.4868], ["N", 1.0, 0.3333, 0.4868], ["Ga", 0.1667, 0.6667, 0.4439], ["Ga", 0.3333, 1.0, 0.4439], ["Ga", 0.1667, 0.1667, 0.4439], ["Ga", 0.3333, 0.5, 0.4439], ["Ga", 0.5, 0.8333, 0.4439], ["Ga", 0.5, 0.3333, 0.4439], ["Ga", 0.6667, 0.6667, 0.4439], ["Ga", 0.8333, 1.0, 0.4439], ["Ga", 0.6667, 0.1667, 0.4439], ["Ga", 0.8333, 0.5, 0.4439], ["Ga", 0.0, 0.8333, 0.4439], ["Ga", 1.0, 0.3333, 0.4439], ["N", 0.0, 0.5, 0.4299], ["N", 0.1667, 0.8333, 0.4299], ["N", 0.0, 0.0, 0.4299], ["N", 0.1667, 0.3333, 0.4299], ["N", 0.3333, 0.6667, 0.4299], ["N", 0.3333, 0.1667, 0.4299], ["N", 0.5, 0.5, 0.4299], ["N", 0.6667, 0.8333, 0.4299], ["N", 0.5, 0.0, 0.4299], ["N", 0.6667, 0.3333, 0.4299], ["N", 0.8333, 0.6667, 0.4299], ["N", 0.8333, 0.1667, 0.4299], ["Ga", 0.0, 0.5, 0.387], ["Ga", 0.1667, 0.8333, 0.387], ["Ga", 0.0, 0.0, 0.387], ["Ga", 0.1667, 0.3333, 0.387], ["Ga", 0.3333, 0.6667, 0.387], ["Ga", 0.3333, 0.1667, 0.387], ["Ga", 0.5, 0.5, 0.387], ["Ga", 0.6667, 0.8333, 0.387], ["Ga", 0.5, 0.0, 0.387], ["Ga", 0.6667, 0.3333, 0.387], ["Ga", 0.8333, 0.6667, 0.387], ["Ga", 0.8333, 0.1667, 0.387], ["N", 0.1667, 0.6667, 0.373], ["N", 0.3333, 1.0, 0.373], ["N", 0.1667, 0.1667, 0.373], ["N", 0.3333, 0.5, 0.373], ["N", 0.5, 0.8333, 0.373], ["N", 0.5, 0.3333, 0.373], ["N", 0.6667, 0.6667, 0.373], ["N", 0.8333, 1.0, 0.373], ["N", 0.6667, 0.1667, 0.373], ["N", 0.8333, 0.5, 0.373], ["N", 0.0, 0.8333, 0.373], ["N", 1.0, 0.3333, 0.373], ["H", 0.3333, 1.0, 0.3507], ["H", 0.1667, 0.1667, 0.3507], ["H", 0.3333, 0.5, 0.3507], ["H", 0.5, 0.8333, 0.3507], ["H", 0.6667, 0.6667, 0.3507], ["H", 0.6667, 0.1667, 0.3507], ["H", 0.8333, 0.5, 0.3507], ["H", 0.0, 0.8333, 0.3507], ["H", 1.0, 0.3333, 0.3507], ["Ga", 0.9948, 0.4931, 0.9992], ["Ga", 0.1689, 0.8283, 0.0008], ["Ga", 0.9959, 0.997, 0.0099], ["Ga", 0.1627, 0.3319, 0.9994], ["Ga", 0.3266, 0.6595, 0.9968], ["Ga", 0.3328, 0.165, 0.9996], ["Ga", 0.5033, 0.5009, 0.001], ["Ga", 0.6589, 0.826, 0.0003], ["Ga", 0.4985, 0.9957, 0.9976], ["Ga", 0.6587, 0.3254, 0.9996], ["Ga", 0.8319, 0.6626, 0.0016], ["Ga", 0.8291, 0.1645, 0.0008], ["N", 0.1618, 0.6581, 0.0138], ["N", 0.3343, 0.9987, 0.0137], ["N", 0.1649, 0.1657, 0.0137], ["N", 0.3311, 0.4958, 0.0131], ["N", 0.4928, 0.8277, 0.0127], ["N", 0.496, 0.3313, 0.0145], ["N", 0.6683, 0.6672, 0.0154], ["N", 0.8271, 0.9958, 0.0143], ["N", 0.6628, 0.1608, 0.014], ["N", 0.8283, 0.4938, 0.0135], ["N", 0.9999, 0.8308, 0.0148], ["N", 0.997, 0.3281, 0.0145], ["Ga", 0.1665, 0.6648, 0.0565], ["Ga", 0.3344, 0.0001, 0.0565], ["Ga", 0.1696, 0.1697, 0.0578], ["Ga", 0.3334, 0.5005, 0.0562], ["Ga", 0.4978, 0.8326, 0.056], ["Ga", 0.5, 0.3334, 0.057], ["Ga", 0.6668, 0.6667, 0.0575], ["Ga", 0.8299, 0.9996, 0.0581], ["Ga", 0.6653, 0.1656, 0.0567], ["Ga", 0.8328, 0.4983, 0.0566], ["Ga", 0.0003, 0.8306, 0.0583], ["Ga", 0.0, 0.3332, 0.057], ["N", 0.0, 0.5, 0.0709], ["N", 0.1667, 0.8333, 0.0709], ["N", 0.0, 0.0, 0.0709], ["N", 0.1667, 0.3333, 0.0709], ["N", 0.3333, 0.6667, 0.0709], ["N", 0.3333, 0.1667, 0.0709], ["N", 0.5, 0.5, 0.0709], ["N", 0.6667, 0.8333, 0.0709], ["N", 0.5, 0.0, 0.0709], ["N", 0.6667, 0.3333, 0.0709], ["N", 0.8333, 0.6667, 0.0709], ["N", 0.8333, 0.1667, 0.0709], ["Ga", 0.0, 0.5, 0.1138], ["Ga", 0.1667, 0.8333, 0.1138], ["Ga", 0.0, 0.0, 0.1138], ["Ga", 0.1667, 0.3333, 0.1138], ["Ga", 0.3333, 0.6667, 0.1138], ["Ga", 0.3333, 0.1667, 0.1138], ["Ga", 0.5, 0.5, 0.1138], ["Ga", 0.6667, 0.8333, 0.1138], ["Ga", 0.5, 0.0, 0.1138], ["Ga", 0.6667, 0.3333, 0.1138], ["Ga", 0.8333, 0.6667, 0.1138], ["Ga", 0.8333, 0.1667, 0.1138], ["N", 0.1667, 0.6667, 0.1278], ["N", 0.3333, 1.0, 0.1278], ["N", 0.1667, 0.1667, 0.1278], ["N", 0.3333, 0.5, 0.1278], ["N", 0.5, 0.8333, 0.1278], ["N", 0.5, 0.3333, 0.1278], ["N", 0.6667, 0.6667, 0.1278], ["N", 0.8333, 1.0, 0.1278], ["N", 0.6667, 0.1667, 0.1278], ["N", 0.8333, 0.5, 0.1278], ["N", 0.0, 0.8333, 0.1278], ["N", 1.0, 0.3333, 0.1278], ["Ga", 0.1667, 0.6667, 0.1707], ["Ga", 0.3333, 1.0, 0.1707], ["Ga", 0.1667, 0.1667, 0.1707], ["Ga", 0.3333, 0.5, 0.1707], ["Ga", 0.5, 0.8333, 0.1707], ["Ga", 0.5, 0.3333, 0.1707], ["Ga", 0.6667, 0.6667, 0.1707], ["Ga", 0.8333, 1.0, 0.1707], ["Ga", 0.6667, 0.1667, 0.1707], ["Ga", 0.8333, 0.5, 0.1707], ["Ga", 0.0, 0.8333, 0.1707], ["Ga", 1.0, 0.3333, 0.1707], ["N", 0.0, 0.5, 0.1847], ["N", 0.1667, 0.8333, 0.1847], ["N", 0.0, 0.0, 0.1847], ["N", 0.1667, 0.3333, 0.1847], ["N", 0.3333, 0.6667, 0.1847], ["N", 0.3333, 0.1667, 0.1847], ["N", 0.5, 0.5, 0.1847], ["N", 0.6667, 0.8333, 0.1847], ["N", 0.5, 0.0, 0.1847], ["N", 0.6667, 0.3333, 0.1847], ["N", 0.8333, 0.6667, 0.1847], ["N", 0.8333, 0.1667, 0.1847], ["Ga", 0.0, 0.5, 0.2276], ["Ga", 0.1667, 0.8333, 0.2276], ["Ga", 0.0, 0.0, 0.2276], ["Ga", 0.1667, 0.3333, 0.2276], ["Ga", 0.3333, 0.6667, 0.2276], ["Ga", 0.3333, 0.1667, 0.2276], ["Ga", 0.5, 0.5, 0.2276], ["Ga", 0.6667, 0.8333, 0.2276], ["Ga", 0.5, 0.0, 0.2276], ["Ga", 0.6667, 0.3333, 0.2276], ["Ga", 0.8333, 0.6667, 0.2276], ["Ga", 0.8333, 0.1667, 0.2276], ["N", 0.1667, 0.6667, 0.2416], ["N", 0.3333, 1.0, 0.2416], ["N", 0.1667, 0.1667, 0.2416], ["N", 0.3333, 0.5, 0.2416], ["N", 0.5, 0.8333, 0.2416], ["N", 0.5, 0.3333, 0.2416], ["N", 0.6667, 0.6667, 0.2416], ["N", 0.8333, 1.0, 0.2416], ["N", 0.6667, 0.1667, 0.2416], ["N", 0.8333, 0.5, 0.2416], ["N", 0.0, 0.8333, 0.2416], ["N", 1.0, 0.3333, 0.2416], ["H", 0.3333, 1.0, 0.2639], ["H", 0.1667, 0.1667, 0.2639], ["H", 0.3333, 0.5, 0.2639], ["H", 0.5, 0.8333, 0.2639], ["H", 0.6667, 0.6667, 0.2639], ["H", 0.6667, 0.1667, 0.2639], ["H", 0.8333, 0.5, 0.2639], ["H", 0.0, 0.8333, 0.2639], ["H", 1.0, 0.3333, 0.2639], ["O", 0.6594, 0.5727, 0.9103], ["O", 0.8488, 0.5053, 0.8734], ["Ti", 0.4885, 0.3363, 0.6741], ["O", 0.9401, 0.3733, 0.9067], ["Ti", 0.3677, 0.0242, 0.7583], ["O", 0.1937, 0.3303, 0.751], ["O", 0.164, 0.3766, 0.8056], ["O", 0.8651, 0.5748, 0.7006], ["O", 0.0084, 0.2925, 0.8531], ["O", 0.1433, 0.5962, 0.8719], ["O", 0.9459, 0.1438, 0.9103], ["Ti", 0.9794, 0.322, 0.8116], ["O", 0.4473, 0.5036, 0.7985], ["O", 0.7034, 0.6609, 0.7695], ["Ti", 0.9803, 0.3027, 0.9404], ["Ti", 0.9781, 0.4513, 0.8679], ["O", 0.9889, 0.0121, 0.6565], ["Ti", 0.8253, 0.6117, 0.7851], ["O", 0.7886, 0.0695, 0.7367], ["La", 0.1867, 0.7299, 0.8184], ["O", 0.0007, 0.0602, 0.7659], ["O", 0.6737, 0.845, 0.8067], ["La", 0.1042, 0.0214, 0.8076], ["O", 0.0943, 0.8591, 0.8422], ["O", 0.9483, 0.3105, 0.7686], ["O", 0.3317, 0.6933, 0.6559], ["La", 0.3823, 0.5655, 0.6886], ["O", 0.4821, 0.2087, 0.7653], ["O", 0.7702, 0.4506, 0.7651], ["La", 0.7028, 0.9785, 0.922], ["O", 0.6479, 0.9437, 0.8651], ["La", 0.6322, 0.8274, 0.7479], ["Ti", 0.4572, 0.1312, 0.9394], ["La", 0.0285, 0.5512, 0.7407], ["O", 0.9236, 0.0117, 0.8453], ["O", 0.3628, 0.8753, 0.8638], ["La", 0.7667, 0.0081, 0.6815], ["O", 0.6585, 0.821, 0.9599], ["Ti", 0.7074, 0.6912, 0.9407], ["O", 0.8663, 0.3286, 0.709], ["Ti", 0.0601, 0.1676, 0.8792], ["O", 0.5611, 0.0106, 0.6554], ["Ti", 0.7755, 0.3949, 0.6869], ["O", 0.7937, 0.1507, 0.8125], ["O", 0.5356, 0.5361, 0.9615], ["La", 0.361, 0.491, 0.9295], ["O", 0.7679, 0.6286, 0.8225], ["O", 0.8748, 0.6928, 0.6535], ["O", 0.1636, 0.8423, 0.6546], ["Ti", 0.7515, 0.7053, 0.6814], ["La", 0.1595, 0.0861, 0.6906], ["La", 0.5337, 0.4272, 0.7449], ["O", 0.0164, 0.1874, 0.7039], ["O", 0.8176, 0.848, 0.9166], ["La", 0.3155, 0.0602, 0.8699], ["O", 0.5065, 0.004, 0.9562], ["O", 0.3083, 0.6358, 0.957], ["O", 0.1042, 0.0353, 0.89], ["Ti", 0.2883, 0.4897, 0.7712], ["O", 0.2175, 0.3279, 0.8921], ["O", 0.5384, 0.2192, 0.9055], ["La", 0.7015, 0.2084, 0.7548], ["O", 0.9908, 0.5036, 0.657], ["O", 0.2159, 0.6052, 0.7724], ["O", 0.1703, 0.3576, 0.6559], ["Ti", 0.9927, 0.1901, 0.7458], ["O", 0.9645, 0.4457, 0.9598], ["La", 0.2262, 0.7409, 0.9196], ["O", 0.0075, 0.7105, 0.779], ["O", 0.5297, 0.8198, 0.7049], ["O", 0.6654, 0.3636, 0.6531], ["Ti", 0.0297, 0.6767, 0.6726], ["La", 0.7628, 0.4343, 0.9223], ["O", 0.3648, 0.678, 0.8311], ["O", 0.433, 0.5822, 0.7439], ["O", 0.1435, 0.3272, 0.958], ["La", 0.3099, 0.4376, 0.8449], ["O", 0.8377, 0.6725, 0.9609], ["La", 0.8827, 0.742, 0.8714], ["O", 0.1451, 0.4771, 0.7056], ["O", 0.3665, 0.316, 0.7029], ["O", 0.424, 0.7002, 0.8984], ["O", 0.8155, 0.8397, 0.7077], ["O", 0.47, 0.4617, 0.6513], ["Ti", 0.4603, 0.7838, 0.8625], ["O", 0.0207, 0.7489, 0.9085], ["O", 0.8328, 0.1571, 0.9597], ["O", 0.8685, 0.2198, 0.6552], ["Ti", 0.6131, 0.6531, 0.8142], ["O", 0.6189, 0.2902, 0.9605], ["O", 0.5006, 0.9747, 0.7538], ["Ti", 0.0339, 0.3425, 0.6804], ["O", 0.359, 0.169, 0.6559], ["O", 0.2692, 0.9555, 0.7927], ["La", 0.3782, 0.8931, 0.6871], ["O", 0.6116, 0.3117, 0.7073], ["O", 0.236, 0.1924, 0.8415], ["La", 0.0718, 0.9395, 0.9365], ["O", 0.5621, 0.6387, 0.8512], ["O", 0.9736, 0.4736, 0.8225], ["O", 0.2815, 0.0056, 0.7232], ["O", 0.322, 0.1599, 0.9592], ["O", 0.6766, 0.7849, 0.6555], ["O", 0.3015, 0.9855, 0.9168], ["Ti", 0.7621, 0.9955, 0.8322], ["O", 0.1576, 0.818, 0.9617], ["O", 0.6061, 0.5582, 0.6991], ["O", 0.1371, 0.7209, 0.7044]]}, "structure_after_r2scan": {"lattice_angstrom": [[9.567, 5.524, 0.0], [-9.567, 5.524, 0.0], [0.0, 0.0, 45.654]], "sites_fractional": [["Ga", 0.0037, 0.5014, 0.6143], ["Ga", 0.1703, 0.8385, 0.6139], ["Ga", 0.0009, 0.0035, 0.6165], ["Ga", 0.1726, 0.3377, 0.6151], ["Ga", 0.3358, 0.6732, 0.6161], ["Ga", 0.3394, 0.1669, 0.6142], ["Ga", 0.5004, 0.4984, 0.6118], ["Ga", 0.6683, 0.827, 0.615], ["Ga", 0.5144, 0.004, 0.6166], ["Ga", 0.6706, 0.3382, 0.6127], ["Ga", 0.8417, 0.672, 0.6132], ["Ga", 0.84, 0.177, 0.6153], ["N", 0.1681, 0.6697, 0.6007], ["N", 0.3427, 0.0012, 0.6015], ["N", 0.1717, 0.1695, 0.6016], ["N", 0.3356, 0.5056, 0.6006], ["N", 0.5059, 0.8342, 0.601], ["N", 0.502, 0.3324, 0.599], ["N", 0.6711, 0.6644, 0.5999], ["N", 0.8325, 0.0027, 0.6021], ["N", 0.6732, 0.1728, 0.6004], ["N", 0.8393, 0.5039, 0.6], ["N", 0.0052, 0.8412, 0.5999], ["N", 0.0071, 0.3382, 0.6002], ["Ga", 0.167, 0.6669, 0.558], ["Ga", 0.3353, 0.0002, 0.5583], ["Ga", 0.1671, 0.167, 0.5584], ["Ga", 0.3328, 0.501, 0.5579], ["Ga", 0.5007, 0.8334, 0.5584], ["Ga", 0.5, 0.3327, 0.557], ["Ga", 0.6675, 0.6668, 0.5573], ["Ga", 0.8331, 0.0005, 0.5587], ["Ga", 0.6673, 0.1668, 0.5579], ["Ga", 0.8344, 0.5006, 0.5574], ["Ga", 0.0011, 0.8351, 0.5576], ["Ga", 0.0009, 0.334, 0.5577], ["N", 0.0, 0.5, 0.5437], ["N", 0.1667, 0.8333, 0.5437], ["N", 0.0, 0.0, 0.5437], ["N", 0.1667, 0.3333, 0.5437], ["N", 0.3333, 0.6667, 0.5437], ["N", 0.3333, 0.1667, 0.5437], ["N", 0.5, 0.5, 0.5437], ["N", 0.6667, 0.8333, 0.5437], ["N", 0.5, 0.0, 0.5437], ["N", 0.6667, 0.3333, 0.5437], ["N", 0.8333, 0.6667, 0.5437], ["N", 0.8333, 0.1667, 0.5437], ["Ga", 0.0, 0.5, 0.5008], ["Ga", 0.1667, 0.8333, 0.5008], ["Ga", 0.0, 0.0, 0.5008], ["Ga", 0.1667, 0.3333, 0.5008], ["Ga", 0.3333, 0.6667, 0.5008], ["Ga", 0.3333, 0.1667, 0.5008], ["Ga", 0.5, 0.5, 0.5008], ["Ga", 0.6667, 0.8333, 0.5008], ["Ga", 0.5, 0.0, 0.5008], ["Ga", 0.6667, 0.3333, 0.5008], ["Ga", 0.8333, 0.6667, 0.5008], ["Ga", 0.8333, 0.1667, 0.5008], ["N", 0.1667, 0.6667, 0.4868], ["N", 0.3333, 1.0, 0.4868], ["N", 0.1667, 0.1667, 0.4868], ["N", 0.3333, 0.5, 0.4868], ["N", 0.5, 0.8333, 0.4868], ["N", 0.5, 0.3333, 0.4868], ["N", 0.6667, 0.6667, 0.4868], ["N", 0.8333, 1.0, 0.4868], ["N", 0.6667, 0.1667, 0.4868], ["N", 0.8333, 0.5, 0.4868], ["N", 0.0, 0.8333, 0.4868], ["N", 1.0, 0.3333, 0.4868], ["Ga", 0.1667, 0.6667, 0.4439], ["Ga", 0.3333, 1.0, 0.4439], ["Ga", 0.1667, 0.1667, 0.4439], ["Ga", 0.3333, 0.5, 0.4439], ["Ga", 0.5, 0.8333, 0.4439], ["Ga", 0.5, 0.3333, 0.4439], ["Ga", 0.6667, 0.6667, 0.4439], ["Ga", 0.8333, 1.0, 0.4439], ["Ga", 0.6667, 0.1667, 0.4439], ["Ga", 0.8333, 0.5, 0.4439], ["Ga", 0.0, 0.8333, 0.4439], ["Ga", 1.0, 0.3333, 0.4439], ["N", 0.0, 0.5, 0.4299], ["N", 0.1667, 0.8333, 0.4299], ["N", 0.0, 0.0, 0.4299], ["N", 0.1667, 0.3333, 0.4299], ["N", 0.3333, 0.6667, 0.4299], ["N", 0.3333, 0.1667, 0.4299], ["N", 0.5, 0.5, 0.4299], ["N", 0.6667, 0.8333, 0.4299], ["N", 0.5, 0.0, 0.4299], ["N", 0.6667, 0.3333, 0.4299], ["N", 0.8333, 0.6667, 0.4299], ["N", 0.8333, 0.1667, 0.4299], ["Ga", 0.0, 0.5, 0.387], ["Ga", 0.1667, 0.8333, 0.387], ["Ga", 0.0, 0.0, 0.387], ["Ga", 0.1667, 0.3333, 0.387], ["Ga", 0.3333, 0.6667, 0.387], ["Ga", 0.3333, 0.1667, 0.387], ["Ga", 0.5, 0.5, 0.387], ["Ga", 0.6667, 0.8333, 0.387], ["Ga", 0.5, 0.0, 0.387], ["Ga", 0.6667, 0.3333, 0.387], ["Ga", 0.8333, 0.6667, 0.387], ["Ga", 0.8333, 0.1667, 0.387], ["N", 0.1667, 0.6667, 0.373], ["N", 0.3333, 1.0, 0.373], ["N", 0.1667, 0.1667, 0.373], ["N", 0.3333, 0.5, 0.373], ["N", 0.5, 0.8333, 0.373], ["N", 0.5, 0.3333, 0.373], ["N", 0.6667, 0.6667, 0.373], ["N", 0.8333, 1.0, 0.373], ["N", 0.6667, 0.1667, 0.373], ["N", 0.8333, 0.5, 0.373], ["N", 0.0, 0.8333, 0.373], ["N", 1.0, 0.3333, 0.373], ["H", 0.3333, 1.0, 0.3507], ["H", 0.1667, 0.1667, 0.3507], ["H", 0.3333, 0.5, 0.3507], ["H", 0.5, 0.8333, 0.3507], ["H", 0.6667, 0.6667, 0.3507], ["H", 0.6667, 0.1667, 0.3507], ["H", 0.8333, 0.5, 0.3507], ["H", 0.0, 0.8333, 0.3507], ["H", 1.0, 0.3333, 0.3507], ["Ga", 0.9944, 0.495, 0.9971], ["Ga", 0.1678, 0.8298, 0.001], ["Ga", 0.9958, 0.9987, 0.0096], ["Ga", 0.1628, 0.3339, 0.999], ["Ga", 0.3265, 0.6609, 0.9981], ["Ga", 0.3319, 0.1658, 0.9996], ["Ga", 0.5018, 0.5022, 0.9995], ["Ga", 0.6591, 0.8279, 0.9993], ["Ga", 0.4987, 0.997, 0.9974], ["Ga", 0.6578, 0.3263, 0.9997], ["Ga", 0.8302, 0.6639, 0.0007], ["Ga", 0.8302, 0.1657, 0.0009], ["N", 0.1598, 0.6586, 0.014], ["N", 0.3346, 0.9999, 0.0139], ["N", 0.1644, 0.1672, 0.0139], ["N", 0.3313, 0.4965, 0.0134], ["N", 0.494, 0.8296, 0.0129], ["N", 0.4956, 0.3334, 0.0143], ["N", 0.6667, 0.6678, 0.0148], ["N", 0.8269, 0.9967, 0.0145], ["N", 0.6636, 0.1623, 0.014], ["N", 0.8286, 0.4955, 0.0129], ["N", 0.9978, 0.8316, 0.0148], ["N", 0.9969, 0.3314, 0.014], ["Ga", 0.1657, 0.6642, 0.0563], ["Ga", 0.3347, 0.0004, 0.0563], ["Ga", 0.1696, 0.17, 0.0575], ["Ga", 0.3335, 0.5002, 0.0561], ["Ga", 0.4982, 0.8329, 0.0559], ["Ga", 0.5, 0.3342, 0.0566], ["Ga", 0.6663, 0.6666, 0.0569], ["Ga", 0.8295, 0.9993, 0.0578], ["Ga", 0.6652, 0.1657, 0.0565], ["Ga", 0.8332, 0.4986, 0.056], ["Ga", 0.9998, 0.8306, 0.058], ["Ga", 0.0001, 0.334, 0.0565], ["N", 0.0, 0.5, 0.0709], ["N", 0.1667, 0.8333, 0.0709], ["N", 0.0, 0.0, 0.0709], ["N", 0.1667, 0.3333, 0.0709], ["N", 0.3333, 0.6667, 0.0709], ["N", 0.3333, 0.1667, 0.0709], ["N", 0.5, 0.5, 0.0709], ["N", 0.6667, 0.8333, 0.0709], ["N", 0.5, 0.0, 0.0709], ["N", 0.6667, 0.3333, 0.0709], ["N", 0.8333, 0.6667, 0.0709], ["N", 0.8333, 0.1667, 0.0709], ["Ga", 0.0, 0.5, 0.1138], ["Ga", 0.1667, 0.8333, 0.1138], ["Ga", 0.0, 0.0, 0.1138], ["Ga", 0.1667, 0.3333, 0.1138], ["Ga", 0.3333, 0.6667, 0.1138], ["Ga", 0.3333, 0.1667, 0.1138], ["Ga", 0.5, 0.5, 0.1138], ["Ga", 0.6667, 0.8333, 0.1138], ["Ga", 0.5, 0.0, 0.1138], ["Ga", 0.6667, 0.3333, 0.1138], ["Ga", 0.8333, 0.6667, 0.1138], ["Ga", 0.8333, 0.1667, 0.1138], ["N", 0.1667, 0.6667, 0.1278], ["N", 0.3333, 1.0, 0.1278], ["N", 0.1667, 0.1667, 0.1278], ["N", 0.3333, 0.5, 0.1278], ["N", 0.5, 0.8333, 0.1278], ["N", 0.5, 0.3333, 0.1278], ["N", 0.6667, 0.6667, 0.1278], ["N", 0.8333, 1.0, 0.1278], ["N", 0.6667, 0.1667, 0.1278], ["N", 0.8333, 0.5, 0.1278], ["N", 0.0, 0.8333, 0.1278], ["N", 1.0, 0.3333, 0.1278], ["Ga", 0.1667, 0.6667, 0.1707], ["Ga", 0.3333, 1.0, 0.1707], ["Ga", 0.1667, 0.1667, 0.1707], ["Ga", 0.3333, 0.5, 0.1707], ["Ga", 0.5, 0.8333, 0.1707], ["Ga", 0.5, 0.3333, 0.1707], ["Ga", 0.6667, 0.6667, 0.1707], ["Ga", 0.8333, 1.0, 0.1707], ["Ga", 0.6667, 0.1667, 0.1707], ["Ga", 0.8333, 0.5, 0.1707], ["Ga", 0.0, 0.8333, 0.1707], ["Ga", 1.0, 0.3333, 0.1707], ["N", 0.0, 0.5, 0.1847], ["N", 0.1667, 0.8333, 0.1847], ["N", 0.0, 0.0, 0.1847], ["N", 0.1667, 0.3333, 0.1847], ["N", 0.3333, 0.6667, 0.1847], ["N", 0.3333, 0.1667, 0.1847], ["N", 0.5, 0.5, 0.1847], ["N", 0.6667, 0.8333, 0.1847], ["N", 0.5, 0.0, 0.1847], ["N", 0.6667, 0.3333, 0.1847], ["N", 0.8333, 0.6667, 0.1847], ["N", 0.8333, 0.1667, 0.1847], ["Ga", 0.0, 0.5, 0.2276], ["Ga", 0.1667, 0.8333, 0.2276], ["Ga", 0.0, 0.0, 0.2276], ["Ga", 0.1667, 0.3333, 0.2276], ["Ga", 0.3333, 0.6667, 0.2276], ["Ga", 0.3333, 0.1667, 0.2276], ["Ga", 0.5, 0.5, 0.2276], ["Ga", 0.6667, 0.8333, 0.2276], ["Ga", 0.5, 0.0, 0.2276], ["Ga", 0.6667, 0.3333, 0.2276], ["Ga", 0.8333, 0.6667, 0.2276], ["Ga", 0.8333, 0.1667, 0.2276], ["N", 0.1667, 0.6667, 0.2416], ["N", 0.3333, 1.0, 0.2416], ["N", 0.1667, 0.1667, 0.2416], ["N", 0.3333, 0.5, 0.2416], ["N", 0.5, 0.8333, 0.2416], ["N", 0.5, 0.3333, 0.2416], ["N", 0.6667, 0.6667, 0.2416], ["N", 0.8333, 1.0, 0.2416], ["N", 0.6667, 0.1667, 0.2416], ["N", 0.8333, 0.5, 0.2416], ["N", 0.0, 0.8333, 0.2416], ["N", 1.0, 0.3333, 0.2416], ["H", 0.3333, 1.0, 0.2639], ["H", 0.1667, 0.1667, 0.2639], ["H", 0.3333, 0.5, 0.2639], ["H", 0.5, 0.8333, 0.2639], ["H", 0.6667, 0.6667, 0.2639], ["H", 0.6667, 0.1667, 0.2639], ["H", 0.8333, 0.5, 0.2639], ["H", 0.0, 0.8333, 0.2639], ["H", 1.0, 0.3333, 0.2639], ["O", 0.6635, 0.5736, 0.9088], ["O", 0.8787, 0.5009, 0.8774], ["Ti", 0.491, 0.3353, 0.6739], ["O", 0.8546, 0.2828, 0.9063], ["Ti", 0.3669, 0.0253, 0.7575], ["O", 0.1922, 0.3235, 0.7498], ["O", 0.1659, 0.3565, 0.8054], ["O", 0.8673, 0.5669, 0.7007], ["O", 0.0213, 0.2685, 0.8558], ["O", 0.1211, 0.4911, 0.9011], ["O", 0.9857, 0.1478, 0.9138], ["Ti", 0.9885, 0.3123, 0.8144], ["O", 0.4484, 0.5016, 0.7979], ["O", 0.7066, 0.6593, 0.769], ["Ti", 0.978, 0.3014, 0.939], ["Ti", 0.9729, 0.4089, 0.876], ["O", 0.9915, 0.0119, 0.656], ["Ti", 0.823, 0.6055, 0.7853], ["O", 0.7878, 0.0655, 0.7376], ["La", 0.1853, 0.7223, 0.817], ["O", 0.0008, 0.0521, 0.7655], ["O", 0.6529, 0.8356, 0.8047], ["La", 0.0958, 0.0029, 0.8077], ["O", 0.0734, 0.8266, 0.8384], ["O", 0.9497, 0.304, 0.7708], ["O", 0.3333, 0.6913, 0.6557], ["La", 0.3825, 0.5618, 0.6886], ["O", 0.4841, 0.2075, 0.766], ["O", 0.768, 0.4445, 0.7655], ["La", 0.7149, 0.9905, 0.9201], ["O", 0.6391, 0.9364, 0.8645], ["La", 0.6338, 0.8216, 0.7472], ["Ti", 0.453, 0.1301, 0.9399], ["La", 0.0256, 0.5428, 0.7406], ["O", 0.9041, 0.9733, 0.8421], ["O", 0.352, 0.8621, 0.8637], ["La", 0.7656, 0.0078, 0.6819], ["O", 0.665, 0.8307, 0.9592], ["Ti", 0.7008, 0.6914, 0.939], ["O", 0.8657, 0.3211, 0.7095], ["Ti", 0.0844, 0.1609, 0.8805], ["O", 0.5578, 0.0096, 0.6556], ["Ti", 0.7746, 0.387, 0.6872], ["O", 0.7987, 0.1456, 0.8148], ["O", 0.5274, 0.5387, 0.9601], ["La", 0.3458, 0.4888, 0.9283], ["O", 0.7577, 0.6132, 0.8226], ["O", 0.8741, 0.6876, 0.6535], ["O", 0.1636, 0.8385, 0.6548], ["Ti", 0.7535, 0.7074, 0.6809], ["La", 0.1613, 0.0896, 0.6904], ["La", 0.5351, 0.4243, 0.7446], ["O", 0.0137, 0.1833, 0.704], ["O", 0.8135, 0.8486, 0.9147], ["La", 0.3351, 0.0664, 0.8714], ["O", 0.5051, 0.0046, 0.9565], ["O", 0.3029, 0.6363, 0.959], ["O", 0.0942, 0.0036, 0.8862], ["Ti", 0.286, 0.4803, 0.771], ["O", 0.2553, 0.3013, 0.8921], ["O", 0.5317, 0.2172, 0.9055], ["La", 0.7025, 0.2015, 0.758], ["O", 0.9961, 0.5039, 0.6565], ["O", 0.2136, 0.595, 0.773], ["O", 0.1693, 0.3508, 0.6558], ["Ti", 0.9914, 0.184, 0.7467], ["O", 0.9614, 0.4485, 0.9573], ["La", 0.2219, 0.7365, 0.9228], ["O", 0.0052, 0.6976, 0.7783], ["O", 0.5302, 0.814, 0.7042], ["O", 0.667, 0.3607, 0.6529], ["Ti", 0.0306, 0.6728, 0.6733], ["La", 0.7556, 0.4302, 0.9227], ["O", 0.3158, 0.6315, 0.8412], ["O", 0.4307, 0.5761, 0.7438], ["O", 0.1454, 0.3323, 0.9583], ["La", 0.319, 0.4191, 0.8442], ["O", 0.829, 0.6714, 0.9601], ["La", 0.8868, 0.7406, 0.8716], ["O", 0.1451, 0.4741, 0.7052], ["O", 0.3691, 0.3186, 0.7023], ["O", 0.4351, 0.7144, 0.902], ["O", 0.8202, 0.8422, 0.7073], ["O", 0.4771, 0.4654, 0.6513], ["Ti", 0.4507, 0.7701, 0.8647], ["O", 0.0209, 0.7448, 0.9096], ["O", 0.8418, 0.1569, 0.9603], ["O", 0.8658, 0.2193, 0.6552], ["Ti", 0.6118, 0.6498, 0.8138], ["O", 0.6143, 0.2893, 0.9611], ["O", 0.4966, 0.9734, 0.751], ["Ti", 0.0335, 0.337, 0.6809], ["O", 0.3596, 0.1709, 0.6554], ["O", 0.2676, 0.9465, 0.7909], ["La", 0.3776, 0.8894, 0.6882], ["O", 0.6095, 0.309, 0.7069], ["O", 0.2362, 0.1723, 0.8409], ["La", 0.0668, 0.9384, 0.9354], ["O", 0.5539, 0.6417, 0.8502], ["O", 0.9987, 0.4641, 0.8302], ["O", 0.2823, 0.0085, 0.7221], ["O", 0.3167, 0.1567, 0.9597], ["O", 0.6813, 0.7883, 0.655], ["O", 0.3, 0.9864, 0.9176], ["Ti", 0.7524, 0.9797, 0.8319], ["O", 0.1504, 0.8174, 0.9625], ["O", 0.6113, 0.5618, 0.6995], ["O", 0.1384, 0.7172, 0.7049]]}, "definitions": "The barrier for holes is the channel's valence edge less the insulator's, and that for electrons is the insulator's conduction edge less the channel's. By our own rule, the glass's valence edge passes over one filled level for every 20 anions, which in oxides usually puts it 0.2 to 0.7 eV under the highest, and with nitrogen can put it further. Its conduction edge passes over up to as many empty levels that are spread over fewer than ten atoms.", "run_times": ["r²SCAN and HSE06 on the channel's crystal (4 atoms): 11 s on 16 vCPUs (Intel Xeon).", "melt, quench and vibrations of the glass with PET-MAD, 6 runs (99 atoms): 1,944 to 2,293 s each on 4 vCPUs (AMD EPYC).", "r²SCAN relaxation of the glass in the DFT code, 6 runs (99 atoms): 175 to 718 s each on 16 vCPUs (AMD EPYC, Intel Xeon).", "levels of the glass in the DFT code, once with HSE06 and twice with dielectric-dependent PBE0, 6 runs (99 atoms): 275 to 429 s each on 16 vCPUs (AMD EPYC, Intel Xeon).", "melt and quench of the insulator on the channel with PET-MAD, 10 runs (276 atoms): 981 to 1,899 s each on 16 vCPUs (AMD EPYC).", "r²SCAN relaxation of the stack in the DFT code, 10 runs (366 atoms): 310 to 1,060 s each on 16 vCPUs (AMD EPYC, Intel Xeon)."]}